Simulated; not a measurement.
{"formula": "Ti2NbBi", "space_group": "P4/mmm", "property": "plasma frequency and Fermi velocity", "method": {"name": "r²SCAN", "program": "The DFT code and BoltzTraP2 26.3.1", "known_error": "In our tests on 28 metals, its plasma frequencies missed the measured ones by 13% in the median and were mostly too high, most of all in the magnets Fe and FeSn, at 1.7 and 2.6 times the measured."}, "notes": ["BoltzTraP2 interpolated the bands from 252 irreducible k-points. The sums over the Fermi surface are at 300 K, without spin–orbit coupling. The plasma frequency is Drude's, unscreened. All electrons are taken to have one mean free path λ, which isn't calculated. Correlations that make electrons heavier are left out."], "caution": "The crystal's structure or ground state is in some doubt; see the notes after the results.", "structure": {"cell": {"a": 4.462, "c": 3.743}, "sites": [["Ti", "2e", 0, 0.5, 0.5], ["Nb", "1a", 0, 0, 0], ["Bi", "1c", 0.5, 0.5, 0]], "relaxed_in": "r²SCAN", "starting_structure": "a calculated one from the Alexandria database"}, "values": {"plasma_frequency_eV": 3.67, "rms_fermi_velocity_1e5_m_per_s": 3.78, "resistivity_times_mean_free_path_1e-16_ohm_m2": 14.7, "lowest_plasma_frequency_eV": 3.57, "highest_plasma_frequency_eV": 3.86, "resistivity_times_mean_free_path_along_best_axis_1e-16_ohm_m2": 13.8, "resistivity_times_mean_free_path_along_worst_axis_1e-16_ohm_m2": 15.2}, "ground_state": {"method": "r²SCAN", "program": "dft", "energy_above_hull_meV_per_atom": 55, "magnetic_order": "none"}, "notes_on_the_results": {"notes": ["The plasma frequency is 3.57 eV in the ab plane and 3.86 along c, with a root mean square of 3.67. On their own k-mesh, these sums have 0.67 states per eV and atom at the Fermi level.", "The resistivity times λ is 15.2 × 10⁻¹⁶ Ω m² in the ab plane and 13.8 along c, with a harmonic mean of 14.7.", "The remaining notes are on the crystal's structure and ground state.", "Another structure of this formula, one from OQMD in space group P4/mmm too but with its atoms arranged differently, lies 36 meV per atom below the crystal."]}, "run_times": {"this_property": ["r²SCAN single point with band energies, 3 runs (4 atoms, 588 k-points): from 11 s (bands at 112 k-points) to 20 s (bands at 320 k-points) on 4 vCPUs (Intel Xeon), summing to 42 s.", "BoltzTraP2, band interpolation and Boltzmann transport, 2 runs (4 atoms, 4 bands): 5 s (112 irreducible k-points) and 5 s (252 irreducible k-points) on 4 vCPUs.", "Together these used 3.5 vCPU-minutes."]}}